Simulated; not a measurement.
{"formula": "La2SF4", "space_group": "P4_2/mnm", "property": "relaxed structure and formation energy", "method": {"name": "r²SCAN", "program": "dft", "known_error": "On oxides and halides in our tests, it missed measured formation enthalpies by 0.07 eV per atom and volumes by 1% on average. Its competing phases and elements may have used any of our builds. Put on one zero, their energies agreed within 0.13 meV per atom in nine of ten, but about one magnetic run in fifty ended in another state."}, "notes": ["A learned potential took the relaxation's first steps, and DFT finished it. No distortion of lower symmetry was looked for, except any that an order of spins or orbitals brings, so the crystal may be unstable against one.", "The hull is built from a list of measured and predicted phases of these elements, in the same method. Most of those were relaxed by a learned potential and then loosely by DFT, which in a few left the potential's cell as it was.", "The formation energy is relative to double hcp La, orthorhombic S₈ and F₂ molecules.", "The gap of a halide in r²SCAN is typically 25 to 35% too narrow, by our tests."], "values": {"formation_energy_eV_per_atom": -4.052, "energy_above_hull_meV_per_atom": 6, "cohesive_energy_eV_per_atom": 6.1, "band_gap_eV": 4.16, "gap_is_direct": true, "least_direct_gap_eV": 4.16, "density_g_per_cm3": 5.73, "volume_Å3_per_atom": 15.98, "magnetic_order": "none", "dimensions_of_bonding": 3, "is_polar": false, "nearest_neighbours_Å": {"La–F": 2.46, "La–S": 2.97}, "neighbours": {"La": "6 F (2 at 2.46 and 4 at 2.49 Å) and 3 S (1 at 2.97 and 2 at 3.06 Å)", "S": "6 La (2 at 2.97 and 4 at 3.06 Å)", "F": "3 La (1 at 2.46 and 2 at 2.49 Å)"}, "shortest_distances_of_other_pairs_Å": {"La–La": 4.0}, "lowest_mixture_of_other_formulas": [{"formula": "LaF3", "space_group": "P-3c1", "share_of_atoms": 0.571, "formation_energy_eV_per_atom": -4.508, "structure_is_from": "the Materials Project"}, {"formula": "LaSF", "space_group": "P4/nmm", "share_of_atoms": 0.429, "formation_energy_eV_per_atom": -3.459, "structure_is_from": "the Materials Project"}], "energy_above_that_mixture_meV_per_atom": 6}, "structure": {"cell": {"a": 7.479, "c": 3.999}, "sites": [["La", "4f", 0.2804, 0.2804, 0], ["S", "2a", 0, 0, 0], ["F", "8i", 0.1671, 0.5894, 0]], "relaxed_in": "r²SCAN", "before_relaxation": {"source": "a calculated one from the Alexandria database", "space_group": "P4_2/mnm", "cell": {"a": 7.533, "c": 4}, "sites": [["La", "4f", 0.2804, 0.2804, 0], ["S", "2a", 0, 0, 0], ["F", "8i", 0.1691, 0.5885, 0]]}}, "notes_on_the_results": {"notes": ["Through its 3 S and 6 F, La shares faces with 2 La, edges with 9 La, and corners with 3 La.", "Another structure of this formula, one from OQMD in space group R-3m, lies 6 meV per atom below the crystal. That structure has a formation energy of −4.058 eV per atom and 16.2 Å³ per atom, and is listed with 7 atoms in its primitive cell. On its own mesh of k-points, that structure's gap is 3.9 eV in r²SCAN.", "No moments survive from a start with parallel spins.", "The band gap is direct, at Γ."]}, "run_times": {"relaxation_and_ground_state": ["The learned potential PET-MAD, first guess at the structure, which DFT may not use (14 atoms): 15 s on 4 vCPUs (Intel Xeon).", "r²SCAN single point, 2 runs (14 atoms): 11 s (54 k-points, spin-polarised) and 12 s (180 k-points) on 4 vCPUs (AMD EPYC).", "r²SCAN relaxation (14 atoms, 54 k-points, 5 steps): 14 s on 4 vCPUs (AMD EPYC).", "r²SCAN single point with band energies, 2 runs (14 atoms, 54 k-points): 7 s (bands at 3 k-points) and 13 s (bands at 47 k-points) on 4 vCPUs (AMD EPYC).", "Together these used 4.8 vCPU-minutes."]}}